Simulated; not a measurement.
{"formula": "HfNb2Re3", "space_group": "P4/mmm", "property": "electric field gradients and quadrupole couplings", "method": {"name": "r²SCAN", "program": "dft", "known_error": "In our tests on 74 crystals, 83 quadrupole couplings of various elements lay typically 10% from the measured ones, and within 25% four times in five, though small ones can be far off."}, "notes": ["The gradients are for atoms at rest. Vzz is the tensor's principal value of largest size. A coupling is the size of eQVzz/h, for the isotope's tabulated quadrupole moment Q (Stone, IAEA, INDC(NDS)-0833, 2021). A site's number counts its element's sites in the structure's order. The gradients are calculated with harder PAW data than usual, which can change the gradients at elements other than Re by about a tenth.", "Spin–orbit coupling is left out, which can move the gradients at and beside Hf and Re. In our tests it moved some heavy elements' by next to nothing, and Bi's in Bi₂Se₃ by over half."], "caution": "Some of these results are doubtful; see the notes after them.", "values": {"sites": {"Hf": {"Vzz_1e21_V_per_m2": 0.77, "asymmetry": 0.0, "isotope": "177Hf", "quadrupole_coupling_size_MHz": 62.8, "highest_NQR_line_MHz": 13.5}, "Nb": {"Vzz_1e21_V_per_m2": -0.19, "asymmetry": 0.0, "isotope": "93Nb", "quadrupole_coupling_size_MHz": 1.45, "highest_NQR_line_MHz": 0.242}, "Re1": {"Vzz_1e21_V_per_m2": -4.27, "asymmetry": 0.0, "Vzz_axis": "along c", "isotope": "187Re", "quadrupole_coupling_size_MHz": 200, "highest_NQR_line_MHz": 60.0}, "Re2": {"Vzz_1e21_V_per_m2": 3.43, "asymmetry": 0.0, "Vzz_axis": "along c", "isotope": "187Re", "quadrupole_coupling_size_MHz": 161, "highest_NQR_line_MHz": 48.2}}}, "structure": {"cell": {"a": 3.209, "c": 9.677}, "sites": [["Hf", "1a", 0, 0, 0], ["Nb", "2g", 0, 0, 0.3344], ["Re", "1d", 0.5, 0.5, 0.5], ["Re", "2h", 0.5, 0.5, 0.1749]], "relaxed_in": "r²SCAN", "starting_structure": "a calculated one from the Alexandria database"}, "ground_state": {"method": "r²SCAN", "program": "dft", "energy_above_hull_meV_per_atom": 0, "magnetic_order": "none"}, "notes_on_the_results": {"notes": ["By Löwdin's projections, Re1's d orbitals hold 6.00 electrons, and dxy + dx²−y² − (dxz + dyz)/2 − dz² is 0.00, with z along the axis of Vzz; Re2's d orbitals hold 6.06 electrons, and dxy + dx²−y² − (dxz + dyz)/2 − dz² is −0.01, with z along the axis of Vzz. These counts move charge from anions to cations, so they compare only between sites with like neighbours, and to about 0.03 electron. A positive imbalance makes Vzz more positive, but uneven p orbitals, which aren't counted, often outweigh it.", "At Hf and Nb, a coarser mesh of k-points may change the gradient by up to a quarter, or by 0.04 × 10²¹ V/m² where it is small."]}, "run_times": {"this_property": ["r²SCAN single point with electric field gradients (6 atoms, 3,888 k-points, 800 eV cutoff): 59 s on 16 vCPUs (Intel Xeon).", "r²SCAN single point with electric field gradients (6 atoms, 1,960 k-points, 800 eV cutoff): 71 s on 4 vCPUs (Intel Xeon).", "r²SCAN single point (6 atoms, 864 k-points): 21 s on 4 vCPUs (Intel Xeon).", "Together these used 22 vCPU-minutes."]}}